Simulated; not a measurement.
{"formula": "BaNiSn2Ge", "space_group": "I4mm", "property": "electric field gradients and quadrupole couplings", "method": {"name": "r²SCAN", "program": "our DFT code", "known_error": "In our tests on 74 crystals, 83 quadrupole couplings of various elements lay typically 10% from the measured ones, and within 25% four times in five, though small ones can be far off."}, "notes": ["The gradients are for atoms at rest. Vzz is the tensor's principal value of largest size. A coupling is the size of eQVzz/h, for the isotope's tabulated quadrupole moment Q (Stone, IAEA, INDC(NDS)-0833, 2021).", "Spin–orbit coupling is left out, which can move the gradients at and beside Sn. In our tests it moved some heavy elements' by next to nothing, and Bi's in Bi₂Se₃ by over half.", "The gradient at Ni is less sure than the known error says. In our repeats of gradients over 0.3 × 10²¹ V/m² that passed our other checks, our DFT code's and VASP's sizes differed by over a quarter at 17 of 48 sites of Ni and 12 of 44 of Ir, against 4% of all others."], "caution": "Some of these results are doubtful; see the notes after them.", "structure": {"cell": {"a": 4.701, "c": 10.723}, "sites": [["Ba", "2a", 0, 0, 0], ["Ni", "2a", 0, 0, 0.3521], ["Sn", "4b", 0, 0.5, 0.2469], ["Ge", "2a", 0, 0, 0.5737]], "relaxed_in": "r²SCAN", "starting_structure": "a calculated one from the Open Quantum Materials Database"}, "values": {"sites": {"Ba": {"Vzz_1e21_V_per_m2": 3.35, "asymmetry": 0.0, "Vzz_axis": "along c (towards a neighbouring Ni)", "isotope": "137Ba", "quadrupole_coupling_size_MHz": 19.1, "highest_NQR_line_MHz": 9.55}, "Ni": {"Vzz_1e21_V_per_m2": -1.54, "asymmetry": 0.0, "isotope": "61Ni", "quadrupole_coupling_size_MHz": 6.03, "highest_NQR_line_MHz": 3.02}, "Sn": {"Vzz_1e21_V_per_m2": 20.3, "asymmetry": 0.02}, "Ge": {"Vzz_1e21_V_per_m2": -5.92, "asymmetry": 0.0, "isotope": "73Ge", "quadrupole_coupling_size_MHz": 28.1, "highest_NQR_line_MHz": 4.68}}}, "ground_state": {"method": "r²SCAN", "program": "our DFT code", "energy_above_hull_meV_per_atom": 48, "magnetic_order": "none"}, "notes_on_the_results": {"notes": ["At Ni, Sn and Ge, a coarser mesh of k-points may change the gradient by up to a quarter, or by 0.04 × 10²¹ V/m² where it is small."]}, "run_times": {"this_property": ["Our DFT code, r²SCAN single point with electric field gradients (5 atoms, 3,888 k-points): 18 s on 16 vCPUs (AMD EPYC).", "Our DFT code, r²SCAN single point with electric field gradients (5 atoms, 1,600 k-points): 33 s on 4 vCPUs (AMD EPYC).", "Together these used 7.0 vCPU-minutes."]}}